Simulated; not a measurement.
{"formula": "C4H14CuK2N6O8", "space_group": "P2_1/c", "property": "Bader charges", "method": {"name": "r²SCAN+rVV10, with Bader's analysis of the density", "program": "our DFT code", "known_error": "In our tests on over 100 crystals, our DFT code's and VASP's mean charges of an element differed by 0.01 e in the median, and by about 0.3 e at most, in perchlorates, where our DFT code's match a calculation with all the electrons."}, "notes": ["Sites are numbered by element in the order of the structure's list, and are given only where an element's atoms differ by 0.05 e or more.", "A Bader charge is not an oxidation state: in a salt it's usually smaller, and in an alloy it also counts how the atoms share the space.", "Our own script averages the atoms' charges, and gives any maximum of the density on a bond between two like atoms of a non-metal or metalloid to those atoms.", "The remaining notes are on the crystal's structure and ground state.", "Without a U, the gap in r²SCAN+rVV10 of a compound with moments on an open d shell can be several times too narrow.", "r²SCAN+rVV10 can choose the wrong magnetic order, or give one to a crystal that really has none."], "caution": "The crystal's structure or ground state is in some doubt; see the notes after the results.", "values": {"mean_charges_e": {"K": 0.88, "Cu": 1.1, "C": 1.95, "O": -1.29, "N": -1.3, "H": 0.53}, "charges_of_unlike_sites_e": {"H1": 0.62, "H2": 0.41, "H3": 0.39, "H4": 0.62, "H5": 0.44, "H6": 0.6, "H7": 0.64}, "mean_basin_volumes_Å3": {"K": 19.3, "Cu": 11.6, "C": 4.0, "O": 18.0, "N": 13.9, "H": 2.6}}, "structure": {"cell": {"a": 3.735, "b": 13.053, "c": 13.976, "beta": 102.59}, "sites": [["K", "4e", 0.2706, 0.0887, 0.3611], ["Cu", "2a", 0, 0, 0], ["C", "4e", 0.1276, 0.725, 0.4972], ["C", "4e", 0.2645, 0.6283, 0.3531], ["O", "4e", 0.116, 0.6837, 0.0277], ["O", "4e", 0.2325, 0.0629, 0.6197], ["O", "4e", 0.3638, 0.6447, 0.2732], ["O", "4e", 0.372, 0.1825, 0.7852], ["N", "4e", 0.0411, 0.6429, 0.5427], ["N", "4e", 0.1788, 0.5383, 0.3838], ["N", "4e", 0.2436, 0.7144, 0.4103], ["H", "4e", 0.0935, 0.1065, 0.567], ["H", "4e", 0.0826, 0.1656, 0.9026], ["H", "4e", 0.211, 0.0163, 0.8347], ["H", "4e", 0.2752, 0.1048, 0.6794], ["H", "4e", 0.3196, 0.7192, 0.8833], ["H", "4e", 0.4338, 0.6584, 0.6609], ["H", "4e", 0.5219, 0.7445, 0.7397]], "relaxed_in": "r²SCAN+rVV10", "starting_structure": "a measured one from the Crystallography Open Database"}, "ground_state": {"method": "r²SCAN+rVV10", "program": "our DFT code", "energy_above_hull_meV_per_atom": 50, "magnetic_order": "ferromagnetic", "kind_of_order_is_decided_in_this_method": false}, "notes_on_the_results": {"notes": ["The remaining notes are on the crystal's structure and ground state.", "Its volume ends 6% smaller than in the measured structure from which it began.", "The magnetic order is undecided, since the lowest states are too close to rank with confidence."]}, "run_times": {"this_property": ["Our DFT code, r²SCAN+rVV10 single point with Bader charges (70 atoms, 56 k-points, spin-polarised): 63 s on 16 vCPUs (AMD EPYC)."]}}